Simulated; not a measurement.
{"formula": "WMo2", "space_group": "P-1", "property": "plasma frequency and Fermi velocity", "method": {"name": "r²SCAN", "program": "The DFT code and BoltzTraP2 26.3.1", "known_error": "In our tests on 28 metals, its plasma frequencies missed the measured ones by 13% in the median and were mostly too high, most of all in the magnets Fe and FeSn, at 1.7 and 2.6 times the measured."}, "notes": ["BoltzTraP2 interpolated the bands from 3278 irreducible k-points. The sums over the Fermi surface are at 300 K, without spin–orbit coupling. The plasma frequency is Drude's, unscreened. All electrons are taken to have one mean free path λ, which isn't calculated. Correlations that make electrons heavier are left out."], "structure": {"cell": {"a": 2.734, "b": 5.235, "c": 6.882, "alpha": 78.05, "beta": 82.38, "gamma": 79.99}, "sites": [["W", "2i", 0.0846, 0.0831, 0.1669], ["Mo", "2i", 0.2518, 0.2498, 0.5], ["Mo", "2i", 0.4176, 0.4165, 0.8332]], "relaxed_in": "r²SCAN", "starting_structure": "a calculated one from the Alexandria database"}, "values": {"plasma_frequency_eV": 7.63, "rms_fermi_velocity_1e5_m_per_s": 8.52, "resistivity_times_mean_free_path_1e-16_ohm_m2": 7.62, "lowest_plasma_frequency_eV": 7.13, "highest_plasma_frequency_eV": 7.94, "resistivity_times_mean_free_path_along_best_axis_1e-16_ohm_m2": 6.98, "resistivity_times_mean_free_path_along_worst_axis_1e-16_ohm_m2": 8.85}, "ground_state": {"method": "r²SCAN", "program": "dft", "energy_above_hull_meV_per_atom": 5, "magnetic_order": "none"}, "notes_on_the_results": {"notes": ["The plasma frequency is 7.94 eV at 18° from [110], 7.81 at 17° from [1−10] and 7.13 at 3° from the normal to the ab plane, with a root mean square of 7.63. On their own k-mesh, these sums have 0.48 states per eV and atom at the Fermi level.", "The resistivity times λ is 6.98 × 10⁻¹⁶ Ω m² at 20° from [110], 7.27 at 16° from [1−10] and 8.85 at 5° from the normal to the ab plane, with a harmonic mean of 7.62."]}, "run_times": {"this_property": ["r²SCAN single point with band energies, 7 runs (6 atoms, 490 k-points): from 10 s (bands at 406 k-points) to 25 s (bands at 1,092 k-points) on 16 vCPUs, summing to 97 s.", "BoltzTraP2, band interpolation and Boltzmann transport, 2 runs (6 atoms, 11 bands): 22 s (406 irreducible k-points) and 26 s (1,156 irreducible k-points) on 4 vCPUs (Intel Xeon).", "BoltzTraP2, band interpolation and Boltzmann transport (6 atoms, 11 bands, 3,278 irreducible k-points): 54 s on 32 vCPUs (AMD EPYC).", "Together these used 58 vCPU-minutes."]}}